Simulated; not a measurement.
{"formula": "Ba2MgHfSe5", "space_group": "Cmc2_1", "property": "surface energy and band edges", "of": {"face": "(0 0 1)", "terminations": ["Ba, with Se at 0.44 Å beneath it as cut", "Se, with Ba at 0.37 Å beneath it as cut"]}, "method": {"name": "r²SCAN+rVV10 on a slab", "program": "dft"}, "notes": ["The cut breaks 18.3 Ba–Se (3.18 to 3.70 Å) bonds per nm², for the two new faces together.", "The slab's two sides differ, so its energy and stress are their means, and any pair of numbers is in the order of the terminations.", "The slab is bare and stoichiometric. A learned potential (PET-OMat) chose its cut.", "The values leave out spin–orbit coupling.", "The remaining notes are on the crystal's structure and ground state.", "The gap in r²SCAN+rVV10 is typically 20 to 30% too narrow, by our tests.", "With spin–orbit coupling a gap in r²SCAN+rVV10 is usually too narrow, so it needn't be nearer the real one than the gap without."], "caution": "Some of these results are doubtful; see the notes after them.", "structure": {"cell": {"a": 4.162, "b": 18.431, "c": 13.273}, "sites": [["Ba", "4a", 0, 0.1082, 0], ["Ba", "4a", 0, 0.1298, 0.3763], ["Mg", "4a", 0, 0.443, 0.2364], ["Hf", "4a", 0, 0.2113, 0.6659], ["Se", "4a", 0, 0.0653, 0.629], ["Se", "4a", 0, 0.2828, 0.0333], ["Se", "4a", 0, 0.3051, 0.3032], ["Se", "4a", 0, 0.3513, 0.6833], ["Se", "4a", 0, 0.4979, 0.9041]], "relaxed_in": "r²SCAN+rVV10", "starting_structure": "a calculated one from the Alexandria database", "slab": {"atoms": 36, "thickness_A": 26.5, "surface_cell": {"a": 4.16, "b": 9.45, "gamma": 77.3}}}, "values": {"mean_surface_energy_J_per_m2": null, "ionisation_energy_eV": null, "electron_affinity_eV": null}, "ground_state": {"method": "r²SCAN+rVV10", "program": "dft", "energy_above_hull_meV_per_atom": 45, "magnetic_order": "none"}, "notes_on_the_results": {"notes": ["As cut, the slab has an electric field inside, from a polar cut or from charge that passes between its sides, and it wasn't relaxed. Another termination of this face needn't have one. Such a field tilts a slab's levels, and makes its energy depend on its thickness. So its figures are unreliable, and none is given as a value.", "The remaining notes are on the crystal's structure and ground state.", "The ground state's band edges weren't searched for again with spin–orbit coupling, so its gap with that may be too wide."], "on_the_method": {"known_error": "None applies, since it gives no value."}}, "run_times": {"this_property": ["The learned potential PET-OMat, first guess at the structure, which DFT may not use (18 atoms): 9 s on 4 vCPUs (Intel Xeon).", "The learned potential PET-OMat, screening and relaxations of candidate slabs, 4 runs (at most 128 atoms): from 55 s (1 face) to 4.6 min (14 faces) on 16 vCPUs (Intel Xeon), summing to 7.9 min.", "r²SCAN+rVV10 single point, 25 runs: from 19 s (36 atoms, 10 k-points, cell with vacuum) to 13 min (108 atoms, 20 k-points, cell with vacuum) on 16 vCPUs, summing to 85 min.", "r²SCAN+rVV10 single point, 2 runs (18 atoms): 26 s (30 k-points) and 41 s (32 k-points) on 4 vCPUs.", "r²SCAN+rVV10 relaxation in a fixed cell, 9 runs (cell with vacuum): from 41 s (36 atoms, 8 k-points, 7 steps) to 13 min (144 atoms, 4 k-points, 9 steps) on 16 vCPUs, summing to 38 min.", "r²SCAN+rVV10 single point with band energies, 4 runs (cell with vacuum): from 2.8 min (54 atoms, 21 k-points, bands at 21 k-points) to 22 min (144 atoms, 6 k-points, bands at 9 k-points) on 16 vCPUs (Intel Xeon), summing to 42 min.", "r²SCAN+rVV10 single point with band energies, 2 runs (18 atoms, bands at 1 k-point): 23 s (20 k-points) and 36 s (40 k-points) on 4 vCPUs (Intel Xeon).", "HSE06 single point (18 atoms, 40 k-points): 58 s on 32 vCPUs (Intel Xeon).", "HSE06 single point, 2 runs (cell with vacuum): 5.6 min (36 atoms, 10 k-points) and 7.7 min (90 atoms, 2 k-points) on 16 vCPUs (Intel Xeon).", "Together these used 50 vCPU-hours.", "These runs were for 8 cuts of its faces together."]}}